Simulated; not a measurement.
{"formula": "Tl3HgCd2F9", "space_group": "P-3m1", "property": "Bader charges", "method": {"name": "r²SCAN, with Bader's analysis of the density", "program": "our DFT code", "known_error": "In our tests on over 100 crystals, our DFT code's and VASP's mean charges of an element differed by 0.01 e in the median, and by about 0.3 e at most, in perchlorates, where our DFT code's match a calculation with all the electrons."}, "notes": ["A Bader charge is not an oxidation state: in a salt it's usually smaller, and in an alloy it also counts how the atoms share the space.", "Our own script averages the atoms' charges, and gives any maximum of the density on a bond between two like atoms of a non-metal or metalloid to those atoms.", "The values leave out spin–orbit coupling.", "The remaining notes are on the crystal's structure and ground state.", "Without spin–orbit coupling, the gap in r²SCAN of a halide of Tl or Pb is typically about 10% too narrow.", "With spin–orbit coupling a gap in r²SCAN is usually too narrow, so it needn't be nearer the real one than the gap without."], "structure": {"cell": {"a": 6.296, "c": 7.69}, "sites": [["Tl", "1a", 0, 0, 0], ["Tl", "2d", "1/3", "2/3", 0.3469], ["Hg", "1b", 0, 0, 0.5], ["Cd", "2d", "1/3", "2/3", 0.8404], ["F", "3e", 0.5, 0, 0], ["F", "6i", 0.1716, 0.8284, 0.6678]], "relaxed_in": "r²SCAN", "starting_structure": "a calculated one from the Alexandria database"}, "values": {"mean_charges_e": {"Tl": 0.89, "Hg": 1.32, "Cd": 1.5, "F": -0.78}, "mean_basin_volumes_Å3": {"Tl": 29.2, "Hg": 16.9, "Cd": 13.5, "F": 14.7}}, "ground_state": {"method": "r²SCAN", "program": "our DFT code", "energy_above_hull_meV_per_atom": 28, "magnetic_order": "none"}, "run_times": {"this_property": ["Our DFT code, r²SCAN single point with Bader charges (15 atoms, 144 k-points): 21 s on 4 vCPUs (Intel Xeon)."]}}